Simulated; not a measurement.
{"formula": "NaSrAlH6", "space_group": "F-43m", "property": "Bader charges", "method": {"name": "r²SCAN, with Bader's analysis of the density", "program": "our DFT code", "known_error": "In our tests on over 100 crystals, our DFT code's and VASP's mean charges of an element differed by 0.01 e in the median, and by about 0.3 e at most, in perchlorates, where our DFT code's match a calculation with all the electrons."}, "notes": ["A Bader charge is not an oxidation state: in a salt it's usually smaller, and in an alloy it also counts how the atoms share the space.", "Our own script averages the atoms' charges, and gives any maximum of the density on a bond between two like atoms of a non-metal or metalloid to those atoms.", "The remaining notes are on the crystal's structure and ground state.", "The gap in r²SCAN is typically 20 to 30% too narrow, by our tests."], "caution": "The crystal's structure or ground state is in some doubt; see the notes after the results.", "structure": {"cell": {"a": 7.392}, "sites": [["Na", "4a", 0, 0, 0], ["Sr", "4b", 0.5, 0.5, 0.5], ["Al", "4c", 0.25, 0.25, 0.25], ["H", "24g", 0.0156, 0.25, 0.25]], "relaxed_in": "r²SCAN", "starting_structure": "a calculated one, made by putting other elements into a structure from the Materials Project or the Crystallography Open Database and relaxing it with the learned potential PET-OMat"}, "values": {"mean_charges_e": {"Na": 0.88, "Sr": 1.51, "Al": 2.35, "H": -0.79}, "mean_basin_volumes_Å3": {"Na": 9.3, "Sr": 18.1, "Al": 4.2, "H": 11.5}}, "ground_state": {"method": "r²SCAN", "program": "our DFT code", "energy_above_hull_meV_per_atom": 10, "magnetic_order": "none"}, "notes_on_the_results": {"notes": ["The remaining notes are on the crystal's structure and ground state.", "The crystal lies 10 meV per atom above another structure of this formula, one built by analogy with a form of NaSrAlF₆, in space group Pna2_1."]}, "run_times": {"this_property": ["Our DFT code, r²SCAN single point with Bader charges (9 atoms, 7×7×7 k-mesh): 8 s on 4 vCPUs (Intel Xeon)."]}}